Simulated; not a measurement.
{"formula": "LaYO2(O2)", "space_group": "Cm", "property": "surface energy and band edges", "of": {"face": "(1 1 0)", "terminations": ["half a plane of O, with La at 0.74 Å beneath it as cut", "half a plane of O, with O at 0.54 Å and Y at 1.31 Å beneath it as cut"]}, "method": {"name": "r²SCAN on a slab", "program": "dft"}, "notes": ["The cut leaves half of one plane on each side, and a face that ends in a whole plane can have very different values.", "The cut breaks 14.1 La–O (2.36 to 2.68 Å), 10.0 Y–O (2.32 to 2.67 Å) and 2.0 O–O (1.49 Å) bonds per nm², for the two new faces together.", "The slab's two sides differ, so its energy and stress are their means, and any pair of numbers is in the order of the terminations.", "The slab is bare and stoichiometric. A learned potential (PET-OMat) chose its cut.", "The remaining notes are on the crystal's structure and ground state.", "The gap in r²SCAN is typically 20 to 30% too narrow, by our tests."], "caution": "Some of these results are doubtful; see the notes after them.", "structure": {"cell": {"a": 6.66, "b": 3.981, "c": 6.462, "beta": 98.01}, "sites": [["La", "2a", 0, 0, 0], ["Y", "2a", 0.398, 0, 0.4614], ["O", "2a", 0.0522, 0, 0.387], ["O", "2a", 0.3546, 0, 0.1062], ["O", "2a", 0.624, 0, 0.7869], ["O", "2a", 0.7826, 0, 0.6462]], "relaxed_in": "r²SCAN", "starting_structure": "a calculated one from the Alexandria database", "slab": {"atoms": 84, "thickness_A": 23.9, "surface_cell": {"a": 6.46, "b": 7.76, "gamma": 83.1}}}, "values": {"mean_surface_energy_J_per_m2": null, "ionisation_energy_eV": null, "electron_affinity_eV": null}, "ground_state": {"method": "r²SCAN", "program": "dft", "energy_above_hull_meV_per_atom": 28, "magnetic_order": "none"}, "notes_on_the_results": {"notes": ["As cut, the slab has an electric field inside, from a polar cut or from charge that passes between its sides, and it wasn't relaxed. Another termination of this face needn't have one. Such a field tilts a slab's levels, and makes its energy depend on its thickness. So its figures are unreliable, and none is given as a value."], "on_the_method": {"known_error": "None applies, since it gives no value."}}, "run_times": {"this_property": ["The learned potential PET-OMat, first guess at the structure, which DFT may not use (6 atoms): 12 s on 4 vCPUs (Intel Xeon).", "The learned potential PET-OMat, screening and relaxations of candidate slabs, 6 runs (at most 128 atoms): from 28 s (1 face) to 2.3 min (12 faces) on 16 vCPUs, summing to 7.4 min.", "r²SCAN single point, 13 runs: from 22 s (42 atoms, 18 k-points, cell with vacuum) to 11 min (84 atoms, 63 k-points, cell with vacuum) on 16 vCPUs, summing to 46 min.", "r²SCAN single point, 9 runs: from 5 s (6 atoms, 144 k-points) to 93 s (36 atoms, 16 k-points, cell with vacuum) on 4 vCPUs, summing to 3.9 min.", "r²SCAN relaxation in a fixed cell (36 atoms, 9 k-points, cell with vacuum, 6 steps): 2.4 min on 4 vCPUs (Intel Xeon Platinum 8375C).", "r²SCAN relaxation in a fixed cell (54 atoms, 9 k-points, cell with vacuum, 6 steps): 40 s on 16 vCPUs (AMD EPYC).", "r²SCAN single point with band energies (54 atoms, 16 k-points, bands at 20 k-points, cell with vacuum): 83 s on 16 vCPUs (AMD EPYC).", "r²SCAN single point with band energies, 2 runs (6 atoms, bands at 1 k-point): 6 s (64 k-points) and 11 s (108 k-points) on 4 vCPUs (AMD EPYC).", "HSE06 single point with band energies (6 atoms, 64 k-points, bands at 7 k-points): 17 s on 16 vCPUs (AMD EPYC).", "HSE06 single point (36 atoms, 4 k-points, cell with vacuum): 7.2 min on 16 vCPUs (AMD EPYC).", "Together these used 17 vCPU-hours.", "These runs were for 8 cuts of its faces together."]}}